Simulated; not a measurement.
{"formula": "SrSeO3", "space_group": "P2_1/m", "property": "point defect", "of": {"defect": "Ni on Sr's site"}, "method": {"name": "HSE06 supercell at one k-point, with the atoms held where r²SCAN left them after a search in PBEsol, and corrected for its size", "program": "VASP 6.6.1, with our DFT code for the band gap and the permittivities, and pydefect 0.10.1 for the correction", "known_error": "Twelve levels of V to Ni in five semiconductors, none an oxide or halide, lay 0.2 eV too near the valence band on average and up to 0.75."}, "notes": ["Charges from +2 to −2 were calculated, in a supercell of 60 atoms whose images lie 10.5 Å apart. There, at one mean-value k-point, away from Γ, VASP relaxed 31 defect structures with PBEsol, and then, with r²SCAN, the best at each charge that the defect held. A relaxation stops, often at its first step in the second functional, once it is predicted to gain under 4 meV more in the first or 8 meV in the second, and that gain is counted. One that runs out of steps may have up to 50 meV left. The size correction (after Kumagai and Oba) uses a static permittivity of 7.7 to 18.5 by axis.", "VASP then ran HSE06 on five of the defect's structures and on the perfect cell, with the atoms held. Those are the states that were stable in r²SCAN or might become so, with any other spin that lay lowest in PBEsol but that neither of the two could hold, and the hybrid hasn't tested any other charge. The valence-band top is the perfect cell's highest level, moved by r²SCAN's step from its k-point to the true top, and the gap of 5.1 eV is HSE06's by our DFT code.", "Where Ni has a partly filled d or f shell, its levels are less sure, since its structures and spins come from semilocal functionals, and a hybrid too can misplace such a shell.", "The remaining notes are on the crystal's structure and ground state.", "The gap in r²SCAN is typically 20 to 30% too narrow, by our tests."], "caution": "Some of these results are doubtful; see the notes after them.", "values": {"host_band_gap_eV": 5.15, "stable_charges": [1, 0, -1, -2], "transition_levels": [{"charges": "+1/0", "above_valence_band_eV": 0.14, "below_conduction_band_eV": 5.0}, {"charges": "0/-1", "above_valence_band_eV": 3.87, "below_conduction_band_eV": 1.28}, {"charges": "-1/-2", "above_valence_band_eV": 4.68, "below_conduction_band_eV": 0.47}]}, "structure": {"cell": {"a": 4.469, "b": 5.476, "c": 6.55, "beta": 107.23}, "sites": [["Sr", "2e", 0.1563, 0.25, 0.2997], ["Se", "2e", 0.4326, 0.25, 0.8422], ["O", "2e", 0.8275, 0.25, 0.8899], ["O", "4f", 0.3222, 0.0103, 0.6708]], "relaxed_in": "r²SCAN", "starting_structure": "a measured one from the Crystallography Open Database"}, "ground_state": {"method": "r²SCAN", "program": "our DFT code", "energy_above_hull_meV_per_atom": 0, "magnetic_order": "none"}, "notes_on_the_results": {"notes": ["As the Fermi level rises through the gap, the defect's charge goes from +1 to 0, then −1, then −2. (+1/0) lies 0.14 eV above the valence-band top and 5.00 eV below the conduction-band bottom. (0/−1) lies 3.87 eV above the valence-band top and 1.28 eV below the conduction-band bottom. (−1/−2) lies 4.68 eV above the valence-band top and 0.47 eV below the conduction-band bottom.", "Counting from the valence-band top, the study from r²SCAN's energies, in the same gap, has (+1/0) at 0.71 eV; (0/−1) at 3.76 eV; (−1/−2) at 4.02 eV.", "At a charge of 0, with two unpaired electrons and 90% of the atoms' spin on one Ni, it has 5 O at 1.97 to 3.18 Å, where Sr had 9 O at 2.62 to 3.02 Å (of which 4 O are now 3.27 to 3.79 Å away), and lies 0.9 Å off the site, and 2 O atoms have moved 0.6 to 0.8 Å towards the defect's site. At a charge of −1, with one unpaired electron and 95% of the atoms' spin on one Ni, it has 5 O at 2.07 to 2.85 Å, where Sr had 9 O at 2.62 to 3.02 Å (of which 4 O are now 3.17 to 4.26 Å away), and lies 1.1 Å off the site, and 3 O atoms have moved 0.7 to 0.8 Å off their sites. At a charge of +1, with one unpaired electron and 76% of the atoms' spin on one Ni, it has 5 O at 1.89 to 2.02 Å, where Sr had 9 O at 2.62 to 3.02 Å (of which 4 O are now 3.45 to 3.85 Å away), and lies 0.8 Å off the site, and 2 O atoms have moved 1.0 to 1.3 Å off their sites. At a charge of −2, it has 2 O at 1.95 Å and 1 Se at 2.06 Å, where Sr had 9 O at 2.62 to 3.02 Å (of which 7 O are now 3.05 to 4.70 Å away), and lies 2.0 Å off the site.", "At a charge of −2 it has moved so far that it is really an interstitial beside a vacancy. An electron that might trap itself beside it wasn't sought. Only the nearest neighbours are listed, so longer bonds may be left out.", "In r²SCAN another spin lay about as low at a charge of +1. The hybrid may not have been run with that spin, so such a charge may be more stable than it seems here.", "In the study in r²SCAN, the last hole at a charge of +1 is bound hardly more deeply, if at all, than one that traps itself in the perfect crystal, which gains 0.60 eV with its self-interaction avoided. So it may belong or pass to the host, and that charge may not be stable. HSE06 often makes so wide a gap too narrow, by a few tenths of an eV or, in the widest, by over 2 eV, so levels may lie further from one edge or both than is given, and one just inside the true gap may be missed."]}, "run_times": {"this_property": ["Our DFT code, r²SCAN single point (10 atoms, 60 k-points): 7 s on 4 vCPUs (AMD EPYC).", "Our DFT code, HSE06 single point with band energies (10 atoms, 36 k-points, bands at 2 k-points): 23 s on 16 vCPUs (AMD EPYC).", "Our DFT code, r²SCAN single point with band energies (10 atoms, 144 k-points, bands at 4 k-points): 6 s on 4 vCPUs (AMD EPYC).", "Our DFT code, r²SCAN DFPT Γ-point phonons, permittivity and Born charges with their ground state (10 atoms, 60 k-points, further k-points of its own for the field's response): 18 s on 16 vCPUs (AMD EPYC).", "pydefect, finite-size charge corrections, 35 runs: 2 to 4 s each on 4 vCPUs, summing to 86 s.", "Its runs, timed or not, include those on the perfect crystal, and the semilocal search for the defect's structures."]}}